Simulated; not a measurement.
{"formula": "NbPd4Cu5", "space_group": "P-1", "property": "plasma frequency and Fermi velocity", "method": {"name": "r²SCAN", "program": "The DFT code and BoltzTraP2 26.3.1", "known_error": "In our tests on 28 metals, its plasma frequencies missed the measured ones by 13% in the median and were mostly too high, most of all in the magnets Fe and FeSn, at 1.7 and 2.6 times the measured."}, "notes": ["BoltzTraP2 interpolated the bands from 5743 irreducible k-points. The sums over the Fermi surface are at 300 K, without spin–orbit coupling. The plasma frequency is Drude's, unscreened. All electrons are taken to have one mean free path λ, which isn't calculated. Correlations that make electrons heavier are left out."], "structure": {"cell": {"a": 4.574, "b": 5.323, "c": 6.058, "alpha": 76.84, "beta": 74.34, "gamma": 75.47}, "sites": [["Nb", "1a", 0, 0, 0], ["Pd", "2i", 0.188, 0.2995, 0.6087], ["Pd", "2i", 0.3844, 0.1043, 0.2057], ["Cu", "1c", 0, 0.5, 0], ["Cu", "2i", 0.2115, 0.788, 0.5973], ["Cu", "2i", 0.4139, 0.5939, 0.1918]], "relaxed_in": "r²SCAN", "starting_structure": "a calculated one from the Alexandria database"}, "values": {"plasma_frequency_eV": 3.46, "rms_fermi_velocity_1e5_m_per_s": 3.63, "resistivity_times_mean_free_path_1e-16_ohm_m2": 16.2, "lowest_plasma_frequency_eV": 2.96, "highest_plasma_frequency_eV": 4.08, "resistivity_times_mean_free_path_along_best_axis_1e-16_ohm_m2": 11.9, "resistivity_times_mean_free_path_along_worst_axis_1e-16_ohm_m2": 21.9}, "ground_state": {"method": "r²SCAN", "program": "dft", "energy_above_hull_meV_per_atom": 69, "magnetic_order": "none"}, "notes_on_the_results": {"notes": ["The plasma frequency is 4.08 eV at 4° from [110], 3.23 at 16° from [1−1−1] and 2.96 at 7° from [1−11], with a root mean square of 3.46. On their own k-mesh, these sums have 0.47 states per eV and atom at the Fermi level.", "The resistivity times λ is 11.9 × 10⁻¹⁶ Ω m² at 12° from [110], 18.1 at 7° from [1−1−1] and 21.9 at 8° from [1−11], with a harmonic mean of 16.2."]}, "run_times": {"this_property": ["r²SCAN single point with band energies, 15 runs (10 atoms, 360 k-points): from 15 s (bands at 682 k-points) to 50 s (bands at 320 k-points) on 16 vCPUs, summing to 7.1 min.", "BoltzTraP2, band interpolation and Boltzmann transport, 3 runs (10 atoms, 6 bands): from 4 s (282 irreducible k-points) to 17 s (2,048 irreducible k-points) on 4 vCPUs (Intel Xeon), summing to 26 s.", "BoltzTraP2, band interpolation and Boltzmann transport (10 atoms, 6 bands, 5,743 irreducible k-points): 2.2 min on 32 vCPUs (AMD EPYC).", "Together these used 3.1 vCPU-hours."]}}